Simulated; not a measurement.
{"formula": "V3CoNi2", "space_group": "P4/mmm", "property": "a calculation that gave no result", "of": {"calculation": "the spins' linear response", "settings": {"transition": "Néel", "functional": "r2SCAN"}}, "method": {"name": "the spins' linear response, for the crystal as relaxed in r²SCAN", "program": "dft"}, "notes": ["The remaining notes are on the crystal's structure and ground state.", "r²SCAN puts the magnetic metals Cr, Fe and Co too low in energy beside many of their compounds, so one that has been made can seem unstable, most of all where that element is among its competing phases.", "r²SCAN can give a metal moments that are too large, or that the real one lacks, and can choose the wrong order."], "structure": {"cell": {"a": 2.527, "c": 10.897}, "sites": [["V", "1a", 0, 0, 0], ["V", "2g", 0, 0, 0.3388], ["Co", "1d", 0.5, 0.5, 0.5], ["Ni", "2h", 0.5, 0.5, 0.168]], "relaxed_in": "r²SCAN", "starting_structure": "a calculated one from the Alexandria database"}, "ground_state": {"method": "r²SCAN", "program": "dft", "energy_above_hull_meV_per_atom": 59, "magnetic_order": "antiferromagnetic"}, "notes_on_the_results": {"notes": ["The calculation in r²SCAN gave no ordering temperature. The response couldn't be completed, as happens where a moment dies on the finer mesh or the state is unstable, so there are no values."]}, "run_times": {"this_calculation": ["r²SCAN single point (12 atoms, 128 k-points, spin-polarised, light settings): 21 s on 4 vCPUs (Intel Xeon).", "r²SCAN single point with exchange couplings, stopped by an error (12 atoms, 675 k-points, spin-polarised): 12 min on 16 vCPUs (AMD EPYC).", "Together these used 3.2 vCPU-hours."]}}